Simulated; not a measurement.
{"formula": "BiTaW2O10", "space_group": "Amm2", "property": "electric field gradients and quadrupole couplings", "method": {"name": "r²SCAN", "program": "dft", "known_error": "In our tests on 74 crystals, 83 quadrupole couplings of various elements lay typically 10% from the measured ones, and within 25% four times in five, though small ones can be far off."}, "notes": ["The gradients are for atoms at rest. Vzz is the tensor's principal value of largest size. A coupling is the size of eQVzz/h, for the isotope's tabulated quadrupole moment Q (Stone, IAEA, INDC(NDS)-0833, 2021, and for Bi arXiv:2503.19488). A site's number counts its element's sites in the structure's order. The gradients are calculated with harder PAW data than usual, which can change the gradients at elements other than Bi by about a tenth.", "Spin–orbit coupling is left out, which can move the gradients at and beside Bi, Ta and W. In our tests it moved some heavy elements' by next to nothing, and Bi's in Bi₂Se₃ by over half.", "The remaining notes are on the crystal's structure and ground state.", "The gap in r²SCAN is typically 20 to 30% too narrow, by our tests."], "caution": "Some of these results are doubtful; see the notes after them.", "structure": {"cell": {"a": 3.77, "b": 12.885, "c": 7.786}, "sites": [["Bi", "2a", 0, 0, 0], ["Ta", "2a", 0, 0, 0.4768], ["W", "4d", 0, 0.2454, 0.7435], ["O", "2b", 0.5, 0, 0.4343], ["O", "2b", 0.5, 0, 0.8745], ["O", "4d", 0, 0.1128, 0.2775], ["O", "4d", 0, 0.1126, 0.636], ["O", "4d", 0, 0.2017, 0.9607], ["O", "4e", 0.5, 0.2521, 0.2127]], "relaxed_in": "r²SCAN", "starting_structure": "a calculated one from the Alexandria database"}, "values": {"sites": {"Bi": {"Vzz_1e21_V_per_m2": -68.8, "asymmetry": 0.91, "Vzz_axis": "along a", "isotope": "209Bi", "quadrupole_coupling_size_MHz": 702, "highest_NQR_line_MHz": 109}, "Ta": {"Vzz_1e21_V_per_m2": -29.5, "asymmetry": 0.58, "isotope": "181Ta", "quadrupole_coupling_size_MHz": 2263, "highest_NQR_line_MHz": 468}, "W": {"Vzz_1e21_V_per_m2": 41.6, "asymmetry": 0.4}, "O1": {"Vzz_1e21_V_per_m2": 2.42, "asymmetry": 0.43, "isotope": "17O", "quadrupole_coupling_size_MHz": 1.5, "highest_NQR_line_MHz": 0.435}, "O2": {"Vzz_1e21_V_per_m2": 8.15, "asymmetry": 0.0, "isotope": "17O", "quadrupole_coupling_size_MHz": 5.05, "highest_NQR_line_MHz": 1.51}, "O3": {"Vzz_1e21_V_per_m2": 3.49, "asymmetry": 0.99, "isotope": "17O", "quadrupole_coupling_size_MHz": 2.16, "highest_NQR_line_MHz": 0.573}, "O4": {"Vzz_1e21_V_per_m2": -3.57, "asymmetry": 0.99, "isotope": "17O", "quadrupole_coupling_size_MHz": 2.21, "highest_NQR_line_MHz": 0.586}, "O5": {"Vzz_1e21_V_per_m2": -2.37, "asymmetry": 0.88, "isotope": "17O", "quadrupole_coupling_size_MHz": 1.47, "highest_NQR_line_MHz": 0.396}, "O6": {"Vzz_1e21_V_per_m2": 5.01, "asymmetry": 0.59, "isotope": "17O", "quadrupole_coupling_size_MHz": 3.1, "highest_NQR_line_MHz": 0.878}}}, "ground_state": {"method": "r²SCAN", "program": "dft", "energy_above_hull_meV_per_atom": 101, "magnetic_order": "none"}, "notes_on_the_results": {"notes": ["By Löwdin's projections, Bi's p orbital along the axis of Vzz holds 0.57 electrons, and the two across it 0.50 each on average. These counts move charge from anions to cations, so they compare only between sites with like neighbours, and to about 0.03 electron. In our tests an imbalance of under 0.2 electron followed the gradient poorly.", "Where the asymmetry is near 1, Vzz's sign and axis say little."]}, "run_times": {"this_property": ["r²SCAN single point with electric field gradients (14 atoms, 224 k-points, 800 eV cutoff): 92 s on 4 vCPUs (AMD EPYC).", "r²SCAN single point (14 atoms, 224 k-points): 30 s on 4 vCPUs (AMD EPYC).", "Together these used 8.1 vCPU-minutes."]}}